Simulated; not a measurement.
{"formula": "NaSr3BiO6", "space_group": "R-3c", "property": "electronic permittivity and Born charges", "method": {"name": "HSE06 perturbation theory, with the ions held, on the structure from r²SCAN", "program": "dft", "known_error": "In our tests of HSE06 on 19 crystals without moments, the electronic permittivity was typically 2% from the measured one, and at worst 35% too low."}, "notes": ["The indices and the reflectance, at normal incidence, hold well below the gap and above the vibrations, and the polarisability is by Clausius and Mossotti's relation. A single permittivity is a mean over directions, and the single index and the reflectance follow from the mean electronic permittivity. The principal indices are listed lowest first, and the birefringence is their spread.", "Tensors have x along a and y in the plane of a and b, and a Born tensor is that of the atom at its site's listed position, with a row for each direction of the field.", "The structure's stability wasn't tested in HSE06.", "The values leave out spin–orbit coupling.", "The remaining notes are on the crystal's structure and ground state.", "The gap in r²SCAN is typically 20 to 30% too narrow, by our tests."], "structure": {"cell": {"a": 9.955, "c": 11.739}, "sites": [["Na", "6a", 0, 0, 0.25], ["Sr", "18e", 0.3501, 0, 0.25], ["Bi", "6b", 0, 0, 0], ["O", "36f", 0.0297, 0.1868, 0.397]], "relaxed_in": "r²SCAN", "starting_structure": "a calculated one from the Materials Project"}, "values": {"electronic_permittivity": 3.52, "refractive_index": 1.88, "principal_refractive_indices": [1.854, 1.889, 1.889], "birefringence": 0.035, "reflectance_below_the_gap": 0.093, "electronic_polarisability_Å3_per_formula_unit": 18.3, "electronic_permittivity_tensor": [[3.57, 0, 0], [0, 3.57, 0], [0, 0, 3.44]], "born_charges_e": [{"site": "Na", "mean": 1.0, "tensor": [[0.85, 0, 0], [0, 0.85, 0], [0, 0, 1.31]]}, {"site": "Sr", "mean": 2.51, "tensor": [[2.47, 0, 0], [0, 2.65, 0.36], [0, 0.3, 2.41]]}, {"site": "Bi", "mean": 4.3, "tensor": [[4.43, 0.06, 0], [-0.06, 4.43, 0], [0, 0, 4.05]]}, {"site": "O", "mean": -2.14, "tensor": [[-1.97, 0.26, -0.22], [0.17, -2.34, 0.5], [-0.24, 0.52, -2.1]]}]}, "ground_state": {"method": "r²SCAN", "program": "dft", "energy_above_hull_meV_per_atom": 0, "magnetic_order": "none"}, "run_times": {"this_property": ["HSE06 single point (22 atoms, 3×3×3 k-mesh): 30 s on 16 vCPUs (Intel Xeon).", "HSE06 DFPT permittivity and Born charges with their ground state (22 atoms, 3×3×3 k-mesh, further k-points of its own for the field's response): 84 s on 32 vCPUs (Intel Xeon).", "Together these used 53 vCPU-minutes."]}}